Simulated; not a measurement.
{"formula": "In3PO4", "space_group": "P6_3", "property": "band gap", "method": {"name": "HSE06, without phonons or spin–orbit coupling, but for the values that name the coupling", "program": "dft", "known_error": "In our tests on 31 oxides and halides of Zn, Cd, Ga, In, Ge, Sn or Sb, HSE06's gap was nearly always narrower than the measured one, by 0.55 eV on average."}, "notes": ["HSE06's band edges were sought on its k-mesh, at points where the ground state's bands lie at or near their edges, and where its own levels pointed to a narrower gap. So a place that symmetry doesn't fix is usually taken from those bands, and is only rough.", "Coordinates of k are in the reciprocal axes of the conventional cell."], "values": {"band_gap_eV": 1.18, "gap_type": "indirect", "valence_top_at": "near k = (0.29, 0.19, 0)", "conduction_bottom_at": "near k = (0.49, 0, 0.37)", "least_direct_gap_eV": 2.2, "least_direct_gap_at": "Γ", "band_gap_with_spin_orbit_eV": 1.16}, "structure": {"cell": {"a": 8.324, "c": 4.835}, "sites": [["In", "6c", 0.0871, 0.351, 0], ["P", "2b", "1/3", "2/3", 0.5107], ["O", "2b", "1/3", "2/3", 0.1896], ["O", "6c", 0.1319, 0.5513, 0.6177]], "relaxed_in": "r²SCAN", "starting_structure": "a calculated one, made by putting other elements into a structure from the Materials Project or the Crystallography Open Database and relaxing it with the learned potential PET-OMat"}, "ground_state": {"method": "r²SCAN", "program": "dft", "energy_above_hull_meV_per_atom": 51, "band_gap_eV": 0.94, "magnetic_order": "none"}, "notes_on_the_results": {"notes": ["The gap with spin–orbit coupling is HSE06's, less the 0.02 eV that the coupling takes from the gap in r²SCAN on this structure."]}, "run_times": {"this_property": ["HSE06 single point with band energies (16 atoms, 96 k-points, bands at 6 k-points): 1.7 min on 16 vCPUs (AMD EPYC).", "r²SCAN+SOC single point with band energies (16 atoms, 96 k-points, with a search for the band edges over many further k-points): 44 s on 16 vCPUs (AMD EPYC).", "Together these used 39 vCPU-minutes.", "Of these, the runs added for a study of the band edges with spin–orbit coupling (methods run: r²SCAN+SOC) used 12 vCPU-minutes.", "A calculation may also rest on runs that weren't added for it."]}}